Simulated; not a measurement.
{"formula": "PbSbO(PO4)", "space_group": "P-1", "property": "relaxed structure and formation energy", "method": {"name": "r²SCAN", "program": "dft", "known_error": "On oxides and halides in our tests, it missed measured formation enthalpies by 0.07 eV per atom and volumes by 1% on average. Its competing phases and elements may have used any of our builds. Put on one zero, their energies agreed within 0.13 meV per atom in nine of ten, but about one magnetic run in fifty ended in another state."}, "notes": ["A learned potential took the relaxation's first steps, and DFT finished it. No distortion of lower symmetry was looked for, except any that an order of spins or orbitals brings, so the crystal may be unstable against one.", "The values with spin–orbit coupling rest on a further run, with no atom moved. All the others leave it out. In our tests on four compounds of Pb, formation energies lay 0.12 eV per atom below measured enthalpies on average without the coupling, and 0.03 below with it.", "The hull is built from a list of measured and predicted phases of these elements, in the same method. Most of those were relaxed by a learned potential and then loosely by DFT, which in a few left the potential's cell as it was.", "Without spin–orbit coupling, which lowers free atoms of Tl, Pb, Bi and Po, the cohesive energy is too high.", "A label such as O1 counts that element's sites, in the structure's order.", "The formation energy is relative to fcc Pb, rhombohedral Sb, black P (measured enthalpies usually start from red P or else from white P, which lies higher) and O₂ molecules.", "Our list of phases has no other structure of this formula, so none was compared.", "The gap in r²SCAN is typically 20 to 30% too narrow, by our tests.", "With spin–orbit coupling a gap in r²SCAN is usually too narrow, so it needn't be nearer the real one than the gap without."], "values": {"formation_energy_eV_per_atom": -1.918, "energy_above_hull_meV_per_atom": 1, "cohesive_energy_eV_per_atom": 4.79, "band_gap_eV": 3.3, "gap_is_direct": false, "least_direct_gap_eV": 3.83, "density_g_per_cm3": 6.11, "volume_Å3_per_atom": 14.95, "magnetic_order": "none", "formation_energy_with_spin_orbit_eV_per_atom": -1.869, "band_gap_with_spin_orbit_eV": 3.05, "least_direct_gap_with_spin_orbit_eV": 3.51, "dimensions_of_bonding": 3, "is_polar": false, "nearest_neighbours_Å": {"P–O": 1.54, "Sb–O": 1.99, "Pb–O": 2.44}, "neighbours": {"Pb": "8 O at 2.44 to 3.02 Å [1 more O at 3.29 Å]", "Sb": "5 O at 1.99 to 2.30 Å", "P": "4 O (2 at 1.54 and 2 at 1.55 Å)", "O1": "1 P at 1.54 Å and 2 Pb at 2.45 and 2.51 Å", "O2 and O4": "1 P at 1.54 to 1.55 Å, 1 Sb at 2.26 to 2.30 Å (P–O–Sb 124 to 146°) and 1 Pb at 2.59 to 2.79 Å", "O3": "2 Sb at 1.99 and 2.18 Å (105° apart) and 2 Pb at 2.44 and 2.93 Å", "O5": "1 P at 1.55 Å, 1 Sb at 2.22 Å (P–O–Sb 132°) and 2 Pb at 2.97 and 3.02 Å"}, "shortest_distances_of_other_pairs_Å": {"Sb–Sb": 3.32, "Pb–P": 3.33, "Pb–Sb": 3.7, "Pb–Pb": 3.94}, "lowest_mixture_of_other_formulas": [{"formula": "Pb3(PO4)2", "space_group": "C2/c", "share_of_atoms": 0.542, "formation_energy_eV_per_atom": -2.068, "structure_is_from": "the Materials Project"}, {"formula": "SbPO4", "space_group": "P2_1/m", "share_of_atoms": 0.25, "formation_energy_eV_per_atom": -2.025, "structure_is_from": "the Materials Project"}, {"formula": "Sb2O3", "space_group": "Fd-3m", "share_of_atoms": 0.208, "formation_energy_eV_per_atom": -1.406, "structure_is_from": "the Materials Project"}], "energy_above_that_mixture_meV_per_atom": 1}, "structure": {"cell": {"a": 6.009, "b": 6.804, "c": 6.875, "alpha": 105.19, "beta": 105.23, "gamma": 108.03}, "sites": [["Pb", "2i", 0.1597, 0.3331, 0.1394], ["Sb", "2i", 0.3866, 0.9518, 0.7367], ["P", "2i", 0.184, 0.3612, 0.6688], ["O", "2i", 0.0018, 0.6247, 0.2161], ["O", "2i", 0.0385, 0.1951, 0.4297], ["O", "2i", 0.2707, 0.9438, 0.9821], ["O", "2i", 0.3356, 0.5879, 0.666], ["O", "2i", 0.3721, 0.2831, 0.7947]], "relaxed_in": "r²SCAN", "before_relaxation": {"source": "a guess, made by putting other elements into another crystal's structure, and relaxing or resizing it with learned potentials", "space_group": "P-1", "cell": {"a": 6.007, "b": 6.841, "c": 6.881, "alpha": 105.55, "beta": 103.66, "gamma": 109.68}, "sites": [["Pb", "2i", 0.1655, 0.3321, 0.1277], ["Sb", "2i", 0.386, 0.9484, 0.7363], ["P", "2i", 0.1809, 0.3669, 0.6656], ["O", "2i", 0.009, 0.6231, 0.2206], ["O", "2i", 0.0378, 0.204, 0.4258], ["O", "2i", 0.2694, 0.9526, 0.9859], ["O", "2i", 0.3402, 0.5997, 0.6684], ["O", "2i", 0.3646, 0.29, 0.7869]]}}, "notes_on_the_results": {"notes": ["Through its 8 O, Pb shares edges with 3 Pb, 3 Sb and 2 P, and corners with 2 Sb and 2 P. Through its 5 O, Sb shares edges with 3 Pb and 1 Sb, and corners with 2 Pb and 3 P. Through its 4 O, P shares edges with 2 Pb, and corners with 2 Pb and 3 Sb.", "The relaxed crystal is itself among the listed phases, one built by analogy with a form of PbBiPO₅.", "No moments survive from a start with parallel spins.", "The band gap is indirect, from the zone-boundary point k = (0.5, −0.5, 0) to the zone-boundary point k = (0, 0.5, −0.5). The least direct gap lies at a point near k = (0.09, −0.5, 0.15). Here k is in the reciprocal axes of the conventional cell."]}, "run_times": {"relaxation_and_ground_state": ["The learned potential PET-MAD, first guess at the structure, which DFT may not use (16 atoms): 12 s on 4 vCPUs (AMD EPYC).", "r²SCAN single point, 2 runs (16 atoms): 7 s (48 k-points, spin-polarised) and 11 s (180 k-points) on 16 vCPUs (AMD EPYC).", "r²SCAN single point (16 atoms, 36 k-points): 9 s on 4 vCPUs (AMD EPYC).", "r²SCAN relaxation (16 atoms, 48 k-points, 8 steps): 11 s on 16 vCPUs (AMD EPYC).", "r²SCAN single point with band energies, 3 runs (16 atoms, 48 k-points): from 7 s (bands at 45 k-points) to 9 s (bands at 181 k-points) on 16 vCPUs (AMD EPYC), summing to 24 s.", "r²SCAN+SOC single point with band energies, 2 runs (16 atoms, 36 k-points): 14 s (bands at 15 k-points) and 16 s (with a search for the band edges over many further k-points) on 16 vCPUs (AMD EPYC).", "Together these used 24 vCPU-minutes."]}}